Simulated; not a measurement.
{"title": "On SrF₂(111), one Sr atom takes 2 OiPr in exchange for the surface's halide", "sort": "ligand exchange", "process": "A model of a step in thermal atomic layer etching. Materials and reagents are varied systematically, so this pair needn't be a known or workable etch.", "surface": "SrF₂(111). The reacting atom is one of the top Sr atoms, chosen for its low coordination. It starts with 7 F as neighbours, of which no F is terminal.", "notation": "Each energy is that of its equation's right side less the left, so it's negative where energy is released. What isn't in square brackets is a gas. OiPr is isopropoxide.", "series": [{"series": "On fluorides and fluorinated surfaces, a metal atom takes 2 OiPr in exchange for the surface's halide", "what_changes": "the surface", "here": "SrF₂(111)"}, {"series": "On the (111) face of a fluorite difluoride, a metal atom takes 2 OiPr in exchange for the surface's halide", "what_changes": "the compound", "here": "SrF₂"}, {"series": "On SrF₂(111), one Sr atom takes 2 of an anionic ligand in exchange for the surface's halide", "what_changes": "the ligand", "here": "OiPr"}, {"series": "On SrF₂(111), one Sr atom takes one OiPr after another", "what_changes": "their number", "here": 2}, {"series": "On fluorides and fluorinated surfaces, a metal atom takes as many OiPr as its valence", "what_changes": "the surface", "here": "SrF₂(111)"}], "method": {"slab": "The slab was cut from the crystal, at r²SCAN+rVV10's lattice, as a stoichiometric and nonpolar one whose ending the learned potential PET-MAD chose. Both its sides were relaxed in r²SCAN+rVV10 before its lowest atoms were held. For this record DFT relaxed all but the 18 held atoms of the slab's 81 (Sr₂₇F₅₄), in a periodic cell of 12.23 by 12.23 Å at 60° (1.29 nm²) that is 27.5 Å high.", "dft": "Plane-wave PAW DFT in our DFT code, with a cutoff of 570 eV (around which the plane waves fade out), the Γ point alone, Gaussian smearing of 0.02 eV and a dipole correction. Each gas is one molecule in a box, at the same cutoff. Structures were converged on r²SCAN+rVV10's own forces, to 0.03 eV/Å unless a doubt says otherwise, by our optimiser, in which a learned potential only chooses the next point. Each energy is then a single point with a search for lower electronic states, magnetic ones included. The values in HSE06-D3(BJ), rev-vdW-DF2, RPBE and ωB97M-V are such single points on r²SCAN+rVV10's structures, and not those methods' own minima or saddles. RPBE has no dispersion term, so can put a state that dispersion binds, as it does a large adsorbed molecule, far too high.", "search": "Each changed surface was searched with the potential PET-MAD-S 1.6, learned from r²SCAN without spin, with D3(BJ) added, in 144 to 480 relaxations from random starts, short hot dynamics, ligands placed anew and hops of anions. Only forms in which every ligand is whole and bonded to the reacting atom, and no other metal atom has moved by over 1.6 Å, were counted. Those counts include a deeper search, from new starts and with more moves of anions, for the surface with 2 OiPr on its Sr atom and 2 F fewer and the surface without its Sr atom and 2 F. The vacancy was also searched without the limit on moves, which gained 0.1 eV at most. Molecules' shapes and spins were searched with the learned potential OrbMol-v2. DFT relaxed the lowest one or few of each, and its own lowest is given. A lower form may exist.", "crystal": "The bulk crystal is SrF₂ in the space group Fm-3m, relaxed in r²SCAN+rVV10, with a 6×6×6 mesh of k-points."}, "known_errors": ["This sort missed our check against the temperatures at which chlorosilanes and TiCl₄ begin to etch fluoride powders, which tests only an order. Over 17 cases, the energy of an atom's whole removal from one flat face in r²SCAN+rVV10 put 28 of 38 like pairs (74%) in the measured order, where the mark was 75% and chance gives 50%. Those cases rest on seven slabs, and no other ligand or sort of surface was tested.", "A search with twice the effort and another seed led DFT to a form of one of the changed surfaces over 0.1 eV lower in 11 of 46 repeated cases (by up to 1.33 eV). Those repeats were made without any deeper search. On halides, slabs with 1.5 to 2.1 times the atoms changed 12 cases' energies by 0.076 eV on average (2.1% of their mean size), and by at most 0.22. VASP, on the same structures and where it found the same total moments, changed 26 cases' energies by 0.035 eV on average (1.3% of their mean size), and by at most 0.18. A finer k-mesh changed 24 cases' energies by 0.007 eV on average (0.2% of their mean size), and by at most 0.08.", "With two or more ligands on the atom, one search alone can miss a far lower form. ", "Molecules and crystals passed our check of the changes between like cases, against measured or tabulated enthalpies, which include the vibrations that these energies lack. r²SCAN+rVV10's mean errors, with their shares of the enthalpies' mean size, were 0.17 eV (5%) for 19 sublimations of halides, 0.10 eV (9%) for 13 gaseous dimers and adducts, 0.31 eV (33%) for 9 gas reactions that each exchange two to four F for Cl (half of it from InF₃ alone) and 0.33 eV (35%) for 4 reactions that form gaseous acetylacetonates. In the first two groups its values mostly lie above the enthalpies. On r²SCAN+rVV10's structures the four shares were 4, 8, 50 and 52% in HSE06-D3(BJ); 11, 10, 39 and 46% in rev-vdW-DF2; 43, 42, 41 and 53% in RPBE; 4, 5, 35 and 24% in ωB97M-V.", "Energies are electronic ones, extrapolated to no smearing, with no zero-point, thermal or entropy terms and no spin–orbit coupling. They hold for this slab and coverage, and the slab's size wasn't varied for this case.", "These are differences between minima. No barrier was calculated, nor any decomposition of the ligands, and each gas is the one written molecule, though some would condense or form larger ones."], "values": [{"quantity": "energy to take up the last ligand from its acid", "definition": "[the surface with 1 OiPr on its Sr atom and 1 F fewer] + iPrOH → [the surface with 2 OiPr on its Sr atom and 2 F fewer] + HF", "eV": {"r²SCAN+rVV10": 0.7, "HSE06-D3(BJ)": 0.55, "rev-vdW-DF2": 0.69, "RPBE": 1.2, "ωB97M-V": 0.66}, "agreement": "The 4 methods with dispersion agree on the sign, and span 0.15 eV, or 21% of r²SCAN+rVV10's value. RPBE, without dispersion, has the same sign as r²SCAN+rVV10."}, {"quantity": "energy for the atom to leave with its ligands", "definition": "[the surface with 2 OiPr on its Sr atom and 2 F fewer] → [the surface without its Sr atom and 2 F] + Sr(OiPr)₂", "eV": {"r²SCAN+rVV10": 6.78, "HSE06-D3(BJ)": 6.85, "rev-vdW-DF2": 6.19, "RPBE": 4.2, "ωB97M-V": 6.91}, "agreement": "The 4 methods with dispersion agree on the sign, and span 0.72 eV, or 11% of r²SCAN+rVV10's value. RPBE, without dispersion, has the same sign as r²SCAN+rVV10."}, {"quantity": "energy for the atom to leave as its plain halide", "definition": "[the starting surface] → [the surface without its Sr atom and 2 F] + SrF₂", "eV": {"r²SCAN+rVV10": 6.8, "HSE06-D3(BJ)": 6.65, "rev-vdW-DF2": 6.22, "RPBE": 5.05, "ωB97M-V": 6.88}, "agreement": "The 4 methods with dispersion agree on the sign, and span 0.66 eV, or 10% of r²SCAN+rVV10's value. RPBE, without dispersion, has the same sign as r²SCAN+rVV10."}, {"quantity": "energy of the whole removal from this site", "definition": "[the starting surface] + 2 iPrOH → [the surface without its Sr atom and 2 F] + Sr(OiPr)₂ + 2 HF", "eV": {"r²SCAN+rVV10": 8.2, "HSE06-D3(BJ)": 7.97, "rev-vdW-DF2": 7.58, "RPBE": 6.52, "ωB97M-V": 8.25}, "agreement": "The 4 methods with dispersion agree on the sign, and span 0.67 eV, or 8% of r²SCAN+rVV10's value. RPBE, without dispersion, has the same sign as r²SCAN+rVV10."}, {"quantity": "energy of the whole removal from the bulk crystal", "definition": "[one Sr atom's share of the bulk crystal] + 2 iPrOH → Sr(OiPr)₂ + 2 HF", "eV": {"r²SCAN+rVV10": 6.04, "HSE06-D3(BJ)": 5.9, "rev-vdW-DF2": 5.56, "RPBE": 4.76, "ωB97M-V": 6.01}, "agreement": "The 4 methods with dispersion agree on the sign, and span 0.48 eV, or 8% of r²SCAN+rVV10's value. RPBE, without dispersion, has the same sign as r²SCAN+rVV10."}], "states": {"about": "All of these are r²SCAN+rVV10's, unless a key names another method. An atom's number is its place in the cell, and a bonded neighbour is any atom within about 1.3 times the sum of the covalent radii. A slab's gap and edges are those of the whole thin slab at its k-points, surface states and underside included, so they aren't the material's own. Where a molecule has no bound empty level, its LUMO is a state of its box. The dipole is the whole cell's, and is positive where its positive end is on top. Numbers differ from state to state. Positions are those of the reacting atom, its ligands and their bonded neighbours, or of the atoms around a vacancy, with the vacuum along +z.", "each": [{"state": "the starting surface", "formula": "Sr₂₇F₅₄", "bonded_neighbours_Å": {"Sr21": "F45 2.47, F70 2.49, F71 2.49, F65 2.49, F43 2.50, F63 2.50, F44 2.50"}, "bonds_that_tie_it_to_the_surface_Å": {"Sr21": [2.47, 2.49, 2.49, 2.49, 2.5, 2.5, 2.5]}, "bader_charges_e": {"Sr21": 1.72}, "gap_eV": {"r²SCAN+rVV10": 7.2, "HSE06-D3(BJ)": 8.32}, "band_edges_from_the_vacuum_eV": {"r²SCAN+rVV10": {"highest_filled": -8.15, "lowest_empty": -0.95}, "HSE06-D3(BJ)": {"highest_filled": -9.22, "lowest_empty": -0.9}}, "dipole_e_Å": 0.0, "positions_Å": "Sr21 10.19 3.53 13.45; F43 10.19 1.17 12.61; F44 12.23 4.70 12.61; F45 10.19 3.53 10.98; F63 8.15 4.70 12.61; F65 12.23 2.35 14.26; F70 10.19 5.88 14.25; F71 8.15 2.35 14.26"}, {"state": "the surface with 1 OiPr on its Sr atom and 1 F fewer", "formula": "Sr₂₇C₃H₇OF₅₃", "other_starts_relaxed_by_dft_lie_higher_by_eV": [0.0, 0.0], "bonded_neighbours_Å": {"Sr21": "F45 2.48, F65 2.49, F70 2.49, F44 2.50, F63 2.50, F43 2.51, O81 2.56, C82 3.25"}, "bonds_that_tie_it_to_the_surface_Å": {"Sr21": [2.48, 2.49, 2.49, 2.5, 2.5, 2.51]}, "ligands'_bonds_to_metal_atoms_Å": ["OiPr: O81–Sr20 2.58, O81–Sr21 2.56, O81–Sr22 2.58"], "rise_from_its_starting_place_Å": 0.01, "bader_charges_e": {"Sr21": 1.71, "O81": -1.3, "sum over the ligands": -0.82}, "gap_eV": {"r²SCAN+rVV10": 5.05, "HSE06-D3(BJ)": 5.89}, "dipole_e_Å": 0.1}, {"state": "the surface with 2 OiPr on its Sr atom and 2 F fewer", "formula": "Sr₂₇C₆H₁₄O₂F₅₂", "other_starts_relaxed_by_dft_lie_higher_by_eV": [0.05, 0.12, 0.16], "bonded_neighbours_Å": {"Sr21": "F69 2.49, F44 2.49, F45 2.50, F63 2.51, F43 2.51, O80 2.58, O91 2.58"}, "bonds_that_tie_it_to_the_surface_Å": {"Sr21": [2.49, 2.49, 2.5, 2.51, 2.51]}, "ligands'_bonds_to_metal_atoms_Å": ["OiPr: O80–Sr21 2.58, O80–Sr25 2.59, O80–Sr27 2.59", "OiPr: O91–Sr20 2.59, O91–Sr21 2.58, O91–Sr22 2.59"], "rise_from_its_starting_place_Å": 0.04, "bader_charges_e": {"Sr21": 1.7, "O80": -1.3, "O91": -1.3, "sum over the ligands": -1.64}, "gap_eV": {"r²SCAN+rVV10": 4.95, "HSE06-D3(BJ)": 5.75}, "band_edges_from_the_vacuum_eV": {"r²SCAN+rVV10": {"highest_filled": -5.62, "lowest_empty": -0.67}, "HSE06-D3(BJ)": {"highest_filled": -6.4, "lowest_empty": -0.65}}, "dipole_e_Å": 0.19, "positions_Å": "Sr20 8.15 7.06 13.45; Sr21 10.19 3.53 13.49; Sr22 12.23 7.06 13.45; Sr25 14.27 3.53 13.45; Sr27 12.23 -0.01 13.45; F43 10.20 1.18 12.61; F44 12.21 4.70 12.61; F45 10.19 3.53 10.98; F63 8.16 4.71 12.61; F69 8.15 2.35 14.28; O80 12.23 2.35 14.53; C81 12.20 2.34 15.93; C82 13.41 3.06 16.51; C83 12.11 0.92 16.49; H84 11.30 2.89 16.30; H85 14.33 2.53 16.23; H86 13.47 4.09 16.15; H87 13.38 3.10 17.60; H88 11.22 0.40 16.11; H89 12.04 0.92 17.58; H90 13.00 0.35 16.21; O91 10.19 5.89 14.53; C92 10.17 5.86 15.93; C93 11.40 6.56 16.51; C94 8.89 6.50 16.48; H95 10.18 4.81 16.30; H96 11.40 7.62 16.23; H97 11.42 6.51 17.60; H98 12.32 6.09 16.15; H99 8.00 5.99 16.11; H100 8.85 6.45 17.57; H101 8.85 7.56 16.21"}, {"state": "iPrOH", "formula": "C₃H₈O", "bonded_neighbours_Å": {"H1": "O2 0.96"}, "bader_charges_e": {"H1": 0.55, "O2": -1.11}}, {"state": "HF", "formula": "HF", "bonded_neighbours_Å": {"H1": "F2 0.92"}, "bader_charges_e": {"H1": 0.72, "F2": -0.72}}, {"state": "the surface without its Sr atom and 2 F", "formula": "Sr₂₆F₅₂", "other_starts_relaxed_by_dft_lie_higher_by_eV": [0.28, 0.48], "bonded_neighbours_Å": {"F62": "Sr20 2.35, Sr19 2.44, Sr18 2.46", "F42": "Sr26 2.36, Sr23 2.44, Sr8 2.46", "F43": "Sr21 2.41, Sr24 2.41, Sr9 2.51", "F44": "Sr9 2.38, Sr18 2.38, Sr8 2.38", "F68": "Sr19 2.34, Sr23 2.34", "Sr20": "F62 2.35, F50 2.39, F51 2.41, F69 2.43, F52 2.46, F65 2.49", "Sr26": "F42 2.36, F50 2.38, F53 2.41, F63 2.43, F56 2.46, F65 2.48", "Sr24": "F58 2.36, F61 2.40, F43 2.41, F67 2.44, F56 2.46, F64 2.47"}, "gap_eV": {"r²SCAN+rVV10": 5.98, "HSE06-D3(BJ)": 7.01}, "dipole_e_Å": 0.24, "positions_Å": "Sr20 8.00 7.05 13.36; Sr24 8.29 14.25 13.37; Sr26 6.03 10.44 13.36; F42 4.12 11.61 12.62; F43 6.28 15.40 12.67; F44 10.20 3.54 10.73; F62 8.04 4.81 12.62; F68 7.66 2.07 14.63"}, {"state": "Sr(OiPr)₂", "formula": "SrC₆H₁₄O₂", "bonded_neighbours_Å": {"Sr1": "O13 2.16, O2 2.16"}, "bader_charges_e": {"Sr1": 1.64, "O2": -1.34, "O13": -1.34}, "homo_lumo_gap_eV": {"r²SCAN+rVV10": 3.74, "HSE06-D3(BJ)": 4.19}, "positions_Å": "Sr1 8.18 10.41 9.40; O2 9.64 9.03 10.20; C3 10.67 8.23 10.68; C4 10.83 6.99 9.81; C5 10.42 7.84 12.14; H6 11.62 8.79 10.65; H7 11.02 7.28 8.78; H8 9.91 6.40 9.84; H9 11.66 6.36 10.15; H10 9.49 7.27 12.21; H11 10.31 8.74 12.75; H12 11.23 7.24 12.54; O13 8.24 12.35 8.45; C14 8.42 13.61 7.90; C15 8.62 14.66 9.00; C16 7.24 13.98 7.01; H17 9.33 13.62 7.27; H18 9.47 14.39 9.62; H19 7.72 14.70 9.63; H20 8.79 15.66 8.58; H21 6.32 14.01 7.60; H22 7.11 13.23 6.22; H23 7.38 14.96 6.53"}, {"state": "SrF₂", "formula": "SrF₂", "bonded_neighbours_Å": {"Sr1": "F3 2.11, F2 2.11"}, "bader_charges_e": {"Sr1": 1.68, "F3": -0.84}}]}, "run_times": ["r²SCAN+rVV10 relaxation in our DFT code, with the learned potential PET-MAD choosing the steps, 14 runs (78 to 101 atoms): 25 to 162 s each on 16 vCPUs (AMD EPYC, Intel Xeon).", "r²SCAN+rVV10 single point in our DFT code, with a search for lower electronic states, 14 runs (78 to 101 atoms): 33 to 179 s each on 16 vCPUs (AMD EPYC, AMD EPYC 9755, Intel Xeon).", "search for low forms with the learned potential PET-MAD and D3(BJ), 7 runs (78 to 101 atoms): 1,191 to 2,719 s each on 16 vCPUs (AMD EPYC, Intel Xeon).", "search for low forms with the learned potential PET-MAD and D3(BJ) (81 atoms): 1,567 s on 32 vCPUs (AMD EPYC).", "rev-vdW-DF2 single point in our DFT code, with a search for lower electronic states, 5 runs (78 to 101 atoms): 29 to 200 s each on 16 vCPUs (AMD EPYC, Intel Xeon).", "RPBE single point in our DFT code, with a search for lower electronic states, 5 runs (78 to 101 atoms): 20 to 97 s each on 16 vCPUs (AMD EPYC, Intel Xeon).", "HSE06-D3(BJ) single point in our DFT code, with a search for lower electronic states, 3 runs (78 to 81 atoms): 13 to 14 s each on one H200.", "ωB97M-V single point in our DFT code, with a search for lower electronic states, 2 runs (78 to 81 atoms): 20 to 23 s each on one H200.", "HSE06-D3(BJ) single point in our DFT code, with a search for lower electronic states, 2 runs (91 to 101 atoms): 14 to 15 s each on one H100.", "ωB97M-V single point in our DFT code, with a search for lower electronic states, 3 runs (78 to 101 atoms): 22 to 40 s each on one H100.", "search for a molecule's low forms with the learned potential OrbMol-v2, 4 runs (2 to 23 atoms): 8 to 45 s each on 8 vCPUs (AMD EPYC, Intel Xeon).", "r²SCAN+rVV10 relaxation of a molecule in our DFT code, with the learned potential OrbMol-v2 choosing the steps, 4 runs (2 to 23 atoms): 12 to 74 s each on 16 vCPUs (AMD EPYC).", "r²SCAN+rVV10 single point of a molecule in our DFT code, with a search for lower electronic states, 3 runs (2 to 12 atoms): 29 to 40 s each on 8 vCPUs (AMD EPYC).", "rev-vdW-DF2 single point of a molecule in our DFT code, with a search for lower electronic states, 3 runs (2 to 12 atoms): 18 to 26 s each on 8 vCPUs (AMD EPYC).", "RPBE single point of a molecule in our DFT code, with a search for lower electronic states, 3 runs (2 to 12 atoms): 9 to 14 s each on 8 vCPUs (AMD EPYC).", "HSE06-D3(BJ) single point of a molecule in our DFT code, with a search for lower electronic states, 3 runs (2 to 12 atoms): 19 to 32 s each on 8 vCPUs (AMD EPYC).", "a run of our DFT code that needed more memory (12 atoms): 41 s on 8 vCPUs (AMD EPYC).", "ωB97M-V single point of a molecule in our DFT code, with a search for lower electronic states (12 atoms): 16 s on one H200.", "ωB97M-V single point of a molecule in our DFT code, with a search for lower electronic states, 2 runs (2 to 3 atoms): 66 to 75 s each on 8 vCPUs (AMD EPYC).", "r²SCAN+rVV10 single point of a molecule in our DFT code, with a search for lower electronic states (23 atoms): 90 s on 16 vCPUs (Intel Xeon 6975P-C).", "rev-vdW-DF2 single point of a molecule in our DFT code, with a search for lower electronic states (23 atoms): 30 s on 16 vCPUs (AMD EPYC).", "RPBE single point of a molecule in our DFT code, with a search for lower electronic states (23 atoms): 22 s on 16 vCPUs (AMD EPYC).", "HSE06-D3(BJ) single point of a molecule in our DFT code, with a search for lower electronic states (23 atoms): 13 s on one H100.", "ωB97M-V single point of a molecule in our DFT code, with a search for lower electronic states (23 atoms): 25 s on one H100.", "r²SCAN+rVV10 single point of the bulk crystal in our DFT code, with a search for lower electronic states (3 atoms): 4 s on 16 vCPUs (AMD EPYC).", "rev-vdW-DF2 single point of the bulk crystal in our DFT code, with a search for lower electronic states (3 atoms): 4 s on 16 vCPUs (AMD EPYC).", "RPBE single point of the bulk crystal in our DFT code, with a search for lower electronic states (3 atoms): 3 s on 16 vCPUs (AMD EPYC).", "HSE06-D3(BJ) single point of the bulk crystal in our DFT code, with a search for lower electronic states (3 atoms): 30 s on 16 vCPUs (AMD EPYC).", "ωB97M-V single point of the bulk crystal in our DFT code, with a search for lower electronic states (3 atoms): 18 s on one H200."]}